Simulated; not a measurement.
{"formula": "BaSnNb2O8", "space_group": "C2/m", "property": "orbital make-up of the electronic states", "method": {"name": "r²SCAN, with Löwdin's projections of the states", "program": "our DFT code", "known_error": "In our tests on 61 crystals, our DFT code and VASP agreed within 0.05 eV on a centre and 1 point on a share nine times in ten, but another choice of orbitals often changes a share by 10 to 60% of itself, and typically moves a centre by 0.1 eV, or by 0.3 for an early metal's d and 0.7 for a metal's p."}, "notes": ["Our DFT code projects the states on free atoms' orbitals, made orthogonal by Löwdin's method, and our own script averages over energy, so counts and shares are approximate.", "A shell's centre is the mean energy of the middle 80% of its filled states, over all its element's atoms, and its marks are the means around their 10% and 90% points. Its count includes its share of the bonds, so a formally empty shell has one too.", "What a shell has below the lowest energy that is counted, as in the 2s bands of N, O and F, is left out, so its count can be short.", "Energies are from the valence-band top, and states are counted down to −12 eV, or −17 for Ba 5p and Sn 5s. A shell may have gaps between its marks, so its centre is a mean and needn't be a level. Weight in a distant band can pull a mark far out, and the centre too.", "The shares of the highest filled and the lowest empty state are means over any states that are degenerate with them. Those within 0.3 eV can differ, since a flatter band nearby can outweigh that state.", "The rest of the states lies in shells that aren't named, such as most elements' outer s, or in no orbital, as between the atoms. Most metals' empty p shells aren't projected on, so their neighbours' counts and shares take in part of that weight.", "The empty d shell of Ba is projected on for the shares, and not for the counts.", "The d shell of Ba is wide enough to take in part of the neighbours' states, so its weight in the filled states can be too high.", "These states are calculated without spin–orbit coupling, which would split Ba 5p and Sn 5p.", "The remaining notes are on the crystal's structure and ground state.", "In a wide-gap oxide of Ti, V, Nb, Ta, Mo or W, the gap in r²SCAN is typically 0 to 15% below the measured edge of absorption, by our tests."], "values": {"filled_shells": {"Ba 5p": {"electrons_per_atom": 5.9, "centre_eV": -10.05, "lower_mark_eV": -10.2, "upper_mark_eV": -9.5}, "Sn 5s": {"electrons_per_atom": 0.6, "centre_eV": -6.12, "lower_mark_eV": -6.2, "upper_mark_eV": -5.3}, "Sn 5p": {"electrons_per_atom": 0.8, "centre_eV": -3.83, "lower_mark_eV": -4.2, "upper_mark_eV": -2.0}, "Nb 4d": {"electrons_per_atom": 2.7, "centre_eV": -2.65, "lower_mark_eV": -4.2, "upper_mark_eV": -1.6}, "O 2p": {"electrons_per_atom": 4.9, "centre_eV": -1.62, "lower_mark_eV": -3.8, "upper_mark_eV": -0.4}}, "shares_within_0.3_eV_of_the_valence_band_top_percent": {"O 2p": 97, "Nb 4d": 1, "the rest": 2}, "shares_within_0.3_eV_of_the_conduction_band_bottom_percent": {"Nb 4d": 46, "Sn 5s": 21, "O 2p": 16, "Ba 5d": 2, "Sn 5p": 1, "the rest": 14}, "shares_of_the_highest_filled_state_percent": {"O 2p": 97, "the rest": 2}, "shares_of_the_lowest_empty_state_percent": {"Nb 4d": 50, "Sn 5s": 22, "O 2p": 15, "Sn 5p": 2, "the rest": 10}}, "structure": {"cell": {"a": 8.953, "b": 5.999, "c": 7.74, "beta": 92.52}, "sites": [["Ba", "2a", 0, 0, 0], ["Sn", "2c", 0, 0, 0.5], ["Nb", "4i", 0.3717, 0, 0.7093], ["O", "4i", 0.2243, 0, 0.5373], ["O", "4i", 0.2998, 0, 0.9209], ["O", "8j", -0.0141, 0.2365, 0.6925]], "relaxed_in": "r²SCAN", "starting_structure": "a calculated one from the Open Quantum Materials Database"}, "ground_state": {"method": "r²SCAN", "program": "our DFT code", "energy_above_hull_meV_per_atom": 124, "magnetic_order": "none"}, "notes_on_the_results": {"notes": ["The highest energy at which Ba 5p holds most of the states is −9.91 eV, and the next band begins 3.75 eV above that."]}, "run_times": {"this_property": ["Our DFT code, r²SCAN single point with density of states, 2 runs (12 atoms, 100 k-points, 847-point k-mesh for the density of states): 20 to 24 s each on 16 vCPUs (AMD EPYC).", "Of these, the runs added for the analysis of the shells (methods run: r²SCAN) used 5.3 vCPU-minutes.", "Of these, the runs added for the analysis of the band edges (methods run: r²SCAN) used 6.4 vCPU-minutes.", "A calculation may also rest on runs that weren't added for it."]}}